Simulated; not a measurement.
{"formula": "BiNiO3", "space_group": "P-1", "property": "lattice thermal conductivity", "of": {"temperature_K": 300}, "method": {"name": "the phonons' Boltzmann equation with three-phonon, four-phonon and isotope scattering but none by spins, and wave-like tunnelling between branches, on forces from r²SCAN+U", "program": "The DFT code, phono3py 4.13 and FourPhonon 1.3, with our own scripts for the force constants", "known_error": "In our test of r²SCAN near 300 K on 44 crystals that are bonded in three dimensions, it lay typically 13% above single crystals' measured values and 50% above polycrystals', and one in ten was off by a factor of 2. None of those was a metal or a magnet, or held hydrogen."}, "notes": ["The conductivity is a mean over directions, for the perfect lattice as it is at 0 K, whether or not that survives to this temperature.", "The force constants were fitted to the forces in 142 randomly displaced supercells, with Born charges found by perturbation theory with PBEsol+U, on the crystal as relaxed in that, with a U of 6.2 eV on Ni.", "The forces are those of the ferrimagnetic state that was calculated, at 0 K. Heat that the spins carry is left out, and so is their scattering of phonons. That scattering would lower the lattice's part, above all where the spins are disordered. In our test at 300 K, MnF₂, MnO and MnTe, and NiO and Fe₂O₃ with a U, came out at 0.7 to 1.4 times their measured conductivities, but Cr₂O₃ at 3.4 times.", "The strongest bonds set the cubic forces' share, which says little of a loosely held atom.", "The carriers' medians are weighted by the heat that each mode carries, and that of the free path needn't be the product of the other two. These medians follow whichever modes still carry the heat, so more scattering can raise them.", "Branches are counted from the lowest at each wavevector.", "The phonons' mesh has 315 wavevectors, and a listed mode's share of the heat is that of all its equivalent wavevectors together. The modes nearest Γ also stand for the longer waves that the mesh misses, so their shares, and those of the lowest frequencies, depend on the mesh.", "Tunnelling between branches is in the conductivity, and is left out of the shares of the heat and of the medians.", "The grains' walls are taken to scatter every phonon. The values by axis within one grain have the bulk crystal's tunnelling.", "An element's sites are numbered in the order in which the structure lists them.", "The heat capacity and the diffusivity too are the vibrations' alone.", "Wavevectors q are in the reciprocal axes of the conventional cell.", "The vibrations are calculated without spin–orbit coupling, which can shift them with such heavy atoms.", "The remaining notes are on the crystal's structure and ground state.", "The measured crystal that matches it was made under high pressure, and may be only metastable at normal pressure.", "In our tests on oxides of divalent Mn or Ni, the gap in r²SCAN with a U was mostly too narrow, by up to 1.8 eV.", "r²SCAN+U can choose the wrong magnetic order, or give one to a crystal that really has none."], "structure": {"cell": {"a": 5.403, "b": 5.666, "c": 7.734, "alpha": 87.88, "beta": 90.04, "gamma": 88.29}, "sites": [["Bi", "2i", 0.0086, 0.4451, 0.2311], ["Bi", "2i", 0.4891, 0.9406, 0.2773], ["Ni", "1a", 0, 0, 0], ["Ni", "1b", 0, 0, 0.5], ["Ni", "1e", 0.5, 0.5, 0], ["Ni", "1h", 0.5, 0.5, 0.5], ["O", "2i", 0.1434, 0.9651, 0.7494], ["O", "2i", 0.1659, 0.672, 0.0306], ["O", "2i", 0.2151, 0.7301, 0.4128], ["O", "2i", 0.3169, 0.1658, 0.0859], ["O", "2i", 0.3281, 0.1874, 0.4565], ["O", "2i", 0.3933, 0.4219, 0.7589]], "relaxed_in": "r²SCAN+U (U = 2.4 eV on Ni)", "starting_structure": "a measured one from the Crystallography Open Database"}, "values": {"conductivity_W_per_m_K": 3.2, "conductivity_by_axis_W_per_m_K": {"a": 3.5, "b": 3.0, "c": 3.0}, "principal_conductivities_W_per_m_K": [2.6, 3.1, 3.9], "isotopically_pure_conductivity_W_per_m_K": 3.2, "conductivity_in_100_nm_grains_W_per_m_K": 2.2, "conductivity_by_axis_within_one_100_nm_grain_W_per_m_K": {"a": 2.4, "b": 2.2, "c": 2.1}, "frequency_below_which_heat_is_carried_in_100_nm_grains_cm-1": {"50%": 53, "90%": 224}, "percent_of_heat_by_the_lowest_three_branches_in_100_nm_grains": 67, "lattice_thermal_diffusivity_mm2_per_s": 1.1, "isochoric_heat_capacity_MJ_per_m3_K": 2.86, "heat_carriers": {"median_free_path_nm": 43, "median_speed_km_per_s": 2.5, "median_lifetime_ps": 15, "percent_of_heat_capacity_that_carries_half_the_heat": 0.39}, "frequency_below_which_heat_is_carried_cm-1": {"50%": 42, "90%": 171}, "percent_of_heat_by_frequency_cm-1": {"0 to 25": 18, "25 to 50": 42, "50 to 75": 21, "75 to 100": 5, "100 to 125": 2, "125 to 150": 1, "150 to 175": 1, "175 to 200": 2, "200 to 225": 1, "225 to 250": 2, "over 250": 5}, "percent_of_heat_by_branch": {"1": 26, "2": 34, "3": 19, "4": 3, "5": 2, "6": 2, "7 to 60": 16}, "modes_that_carry_the_most_heat": [{"branch": 3, "at": "q = (1/9, 0, 0)", "equivalent_wavevectors": 2, "frequency_cm-1": 36, "speed_km_per_s": 5.2, "lifetime_ps": 30, "percent_of_heat": 4.8}, {"branch": 2, "at": "q = (0, 0, 1/5)", "equivalent_wavevectors": 2, "frequency_cm-1": 25, "speed_km_per_s": 2.9, "lifetime_ps": 57, "percent_of_heat": 4.0}, {"branch": 2, "at": "q = (1/9, 0, 0)", "equivalent_wavevectors": 2, "frequency_cm-1": 20, "speed_km_per_s": 2.8, "lifetime_ps": 82, "percent_of_heat": 3.8}, {"branch": 1, "at": "q = (0, 0, 1/5)", "equivalent_wavevectors": 2, "frequency_cm-1": 23, "speed_km_per_s": 2.7, "lifetime_ps": 62, "percent_of_heat": 3.6}, {"branch": 2, "at": "q = (0, 1/7, 0)", "equivalent_wavevectors": 2, "frequency_cm-1": 25, "speed_km_per_s": 2.8, "lifetime_ps": 52, "percent_of_heat": 3.2}, {"branch": 1, "at": "q = (1/9, 1/7, 0)", "equivalent_wavevectors": 2, "frequency_cm-1": 28, "speed_km_per_s": 2.8, "lifetime_ps": 50, "percent_of_heat": 2.4}, {"branch": 3, "at": "q = (0, 0, 1/5)", "equivalent_wavevectors": 2, "frequency_cm-1": 37, "speed_km_per_s": 4.2, "lifetime_ps": 17, "percent_of_heat": 2.3}, {"branch": 3, "at": "q = (1/9, 0, 1/5)", "equivalent_wavevectors": 2, "frequency_cm-1": 52, "speed_km_per_s": 4.4, "lifetime_ps": 15, "percent_of_heat": 1.9}], "heat_capacity_weighted_anharmonic_linewidth_percent_of_frequency": 2.8, "cubic_forces_at_classical_thermal_displacements_percent_of_harmonic": 15, "four_phonon_percent_of_heat_carrying_phonons_scattering": 6, "tunnelling_percent_of_conductivity": 12}, "ground_state": {"method": "r²SCAN+U", "program": "dft", "energy_above_hull_meV_per_atom": 26, "magnetic_order": "ferrimagnetic"}, "notes_on_the_results": {"notes": ["The direction of the lowest principal value lies 37° from b.", "The conductivity would be 6% higher without four-phonon scattering, and unchanged in the relaxation-time approximation.", "Our own correction for the longest sound waves, which phono3py's mesh samples poorly, gives 17% of the conductivity.", "Tunnelling isn't calculated again for the mean values without four-phonon scattering, with one isotope of each element and in grains, but is held at 0.39 W/(m K).", "By the fitted force constants, the lowest optical mode at Γ is 73 cm⁻¹, moving the atoms mostly along c, with 91% of its kinetic energy on Bi (47% on Bi2 and 44% on Bi1); and the lowest mode of the waves that double the cell, at q = (0, 1/2, 1/2), is 51 cm⁻¹, with 86% of its kinetic energy on Bi (75% on Bi2 and 11% on Bi1).", "A separate calculation of its harmonic spectrum, by frozen waves, found no imaginary mode at its own wavevectors.", "The remaining notes are on the crystal's structure and ground state.", "Its opposed Ni moments are equal, as in an antiferromagnet, and it counts as ferrimagnetic only because no symmetry relates their sites."]}, "run_times": {"this_property": ["Drawing of randomly displaced supercells: 3 s on 4 vCPUs (AMD EPYC).", "r²SCAN+U single point, 146 runs (spin-polarised): from 22 s (60 atoms, 2×2×2 k-mesh) to 2.8 min (100 atoms, 2×2×2 k-mesh) on 16 vCPUs, summing to 2.4 h.", "PBEsol+U single point (20 atoms, 36 k-points, spin-polarised): 42 s on 4 vCPUs (AMD EPYC).", "PBEsol+U single point, 2 runs (20 atoms, spin-polarised): 23 s (168 k-points) and 45 s (192 k-points) on 16 vCPUs.", "PBEsol+U relaxation (20 atoms, 80 k-points, spin-polarised, 7 steps): 33 s on 16 vCPUs (AMD EPYC).", "PBEsol+U single point with band energies, 3 runs (20 atoms, 168 k-points, spin-polarised): from 27 s (bands at 91 k-points) to 46 s (bands at 278 k-points) on 16 vCPUs (AMD EPYC), summing to 1.7 min.", "PBEsol+U DFPT permittivity and Born charges with their ground state (20 atoms, 96 k-points, 800-point k-mesh for the field's response in a reduced basis, spin-polarised): 8.8 min on 32 vCPUs (Intel Xeon).", "phono3py and FourPhonon, phonon Boltzmann transport with three-phonon scattering and randomly sampled four-phonon processes, after a fit of force constants to given forces (20 atoms, 315 three-phonon q-points): 12 min on 16 vCPUs (Intel Xeon).", "Together these used 48 vCPU-hours."]}}